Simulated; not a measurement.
{"material": "amorphous As₄₄Sb₁₇Si₉Se₃₀", "nominal_atomic_percent": {"As": 44.0, "Sb": 17.0, "Se": 30.0, "Si": 9.0}, "how_its_cells_were_made": "A learned potential (a NEP) cooled 6 melts of about 100 atoms (starting temperature 1200 K) at 0.7 K/ps, under 0.3 GPa, and another, PET-MAD, annealed them. VASP, in r²SCAN+rVV10 without spin, then relaxed each glass's atoms and volume at 0 K. The melts were cooled under a load, which was chosen to bring six trial glasses near their measured densities. So fast a quench leaves more disorder than a real glass has, and the composition may really crystallise or unmix.", "cell": "Number 4 of 6. One cell's values scatter about the glass's.", "atoms_in_the_cell": {"As": 45, "Sb": 17, "Se": 31, "Si": 9}, "structure": {"method": "A learned potential's quench, last relaxed in r²SCAN+rVV10 by our DFT code.", "cubic_cell_side_angstrom": 14.17, "positions_angstrom": {"As": [[0.34, 4.94, 7.87], [0.04, 2.69, 1.29], [2.57, 1.63, 9.4], [7.53, 11.68, 9.36], [2.03, 9.91, 7.18], [0.98, 7.05, 2.31], [6.1, 7.68, 12.21], [1.67, 7.97, 5.73], [9.66, 4.47, 10.24], [13.33, 11.59, 5.13], [1.25, 10.54, 10.75], [7.55, 4.41, 2.93], [9.85, 13.72, 7.03], [13.77, 6.92, 6.55], [8.76, 2.22, 9.81], [13.92, 0.47, 0.35], [9.37, 1.22, 12.0], [1.23, 9.11, 3.57], [3.33, 3.53, 7.9], [12.73, 6.64, 2.49], [7.96, 6.03, 9.08], [0.61, 0.99, 5.25], [7.97, 4.69, 12.05], [6.12, 5.74, 10.79], [11.52, 2.01, 12.94], [2.38, 2.87, 1.78], [7.6, 9.44, 11.2], [1.15, 13.61, 7.11], [10.41, 7.35, 11.81], [0.03, 10.13, 8.64], [8.74, 6.52, 13.49], [11.97, 8.17, 4.28], [12.86, 12.33, 8.63], [9.95, 9.7, 12.43], [13.94, 4.58, 13.89], [11.32, 5.01, 5.55], [12.93, 8.06, 8.61], [13.29, 13.67, 3.86], [10.36, 5.25, 0.68], [9.09, 3.26, 1.32], [12.06, 4.51, 7.88], [9.13, 8.05, 9.81], [10.67, 0.78, 9.01], [13.16, 10.07, 3.19], [11.69, 4.47, 12.92]], "Sb": [[2.74, 0.62, 3.62], [7.35, 0.55, 2.91], [0.95, 3.3, 11.86], [0.13, 13.05, 10.84], [0.34, 6.43, 10.17], [3.73, 0.01, 7.51], [12.22, 1.95, 7.26], [5.87, 10.93, 7.57], [2.37, 1.42, 13.61], [4.0, 12.96, 11.47], [3.6, 8.44, 11.51], [7.51, 2.49, 13.5], [8.52, 10.38, 4.81], [4.33, 6.46, 3.47], [10.31, 2.48, 5.17], [9.33, 7.95, 3.46], [7.36, 0.5, 7.19]], "Se": [[10.47, 9.47, 0.66], [11.01, 11.41, 9.88], [2.81, 6.9, 9.51], [0.82, 13.34, 2.09], [3.19, 12.03, 4.36], [12.45, 2.9, 2.86], [12.94, 1.98, 10.98], [2.82, 6.89, 13.47], [10.28, 10.06, 6.68], [8.13, 2.91, 6.46], [13.33, 8.19, 13.15], [8.72, 12.71, 13.96], [5.28, 5.36, 5.62], [9.93, 12.02, 3.29], [6.41, 13.51, 5.01], [5.43, 13.84, 1.3], [6.14, 5.87, 1.63], [12.69, 12.07, 12.7], [5.89, 2.67, 2.94], [4.22, 3.44, 12.41], [5.87, 8.24, 8.06], [5.6, 3.3, 8.82], [5.95, 0.36, 10.91], [1.61, 10.41, 0.1], [3.88, 2.16, 5.92], [5.37, 8.72, 4.38], [1.09, 4.57, 4.66], [5.32, 11.19, 12.85], [3.89, 11.47, 9.26], [8.54, 6.97, 5.81], [6.94, 10.31, 1.66]], "Si": [[4.57, 2.2, 10.56], [13.16, 4.8, 4.03], [9.52, 11.64, 8.14], [6.3, 7.39, 5.98], [1.46, 11.73, 5.72], [1.14, 8.15, 0.19], [6.55, 12.14, 0.33], [9.08, 11.11, 1.39], [14.1, 10.29, 12.69]]}}, "density": {"method": "The volume that VASP's r²SCAN+rVV10 gave after the learned potential's quench.", "known_error": "It was about 4% under the measured density in 32 chalcogenide glasses and films.", "g_per_cm3": 4.75}, "thermal_conductivity": {"method": "Calculated by the harmonic theory of Allen and Feldman, in r²SCAN+rVV10 without spin, by our plane-wave PAW DFT code. That relaxed the cell's atoms again at its volume, to 0.003 eV/Å, and found its force constants by perturbation theory, at 300 eV and Γ. They were interpolated to 4×4×4 wavevectors, with the long-ranged forces of the Born charges. A mode's diffusivity sums its couplings to the others by the heat flux, and we gave that sum's delta function a Gaussian's standard deviation of 0.44 meV, which is four spacings of the lower half of the modes. The modes have Bose–Einstein statistics, and the structure is frozen at every temperature. Anharmonicity, the long free paths of sound waves, any electrons' heat and a film's interfaces are left out.", "known_error": "It usually reads low, and it failed its check on changes. For about 35 chalcogenide glasses and films at room temperature, it gave a median of about 0.75 of the measured value, and 0.6 to 1.15 for eight in ten. Most bulk selenides read about 0.7, as did Ge₂Sb₂Te₅, the best-measured film, while one laboratory's films and two Te-rich glasses mostly read high. It followed the changes among bulk Ge–Ga–Se glasses, but among like tellurides it did worse than assuming none. Other temperatures are unchecked, and many such glasses soften or crystallise below 600 K.", "at_300_k_w_per_m_k": 0.147, "along_x_y_and_z_at_300_k_w_per_m_k": [0.129, 0.154, 0.159], "by_temperature_w_per_m_k": {"100 K": 0.134, "150 K": 0.142, "200 K": 0.145, "250 K": 0.146, "300 K": 0.147, "400 K": 0.148, "500 K": 0.149, "600 K": 0.149}}, "dielectric_response": {"method": "Perturbation theory in r²SCAN+rVV10 by our DFT code, on one shifted k-point, with the ions' part from the harmonic modes at Γ. One soft mode can dominate that part in a cell.", "known_error": "These weren't checked against measurements, and defect levels in a quenched cell's gap can inflate them. In 99 chalcogenide cells the electronic constant was a median 6% above that of a method in VASP, and the static one 9%. In this cell, the program warned that the k-points may be too few for this response.", "electronic_dielectric_constant": 12.6, "static_dielectric_constant": 18.9, "mean_born_charges_e": {"As": 0.01, "Sb": 1.91, "Se": -1.72, "Si": 2.27}}, "run_times": ["r²SCAN+rVV10 relaxation, perturbation theory with a field and Allen–Feldman sums in our DFT code (102 atoms): 969 s on 16 vCPUs (AMD EPYC)."]}